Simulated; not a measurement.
{"formula": "Cs3MgH5", "space_group": "I4/mcm", "property": "lattice thermal conductivity", "of": {"temperature_K": 600}, "method": {"name": "the phonons' Boltzmann equation with three-phonon, four-phonon and isotope scattering, and wave-like tunnelling between branches, on forces from r²SCAN", "program": "The DFT code, phono3py 4.13 and FourPhonon 1.3, with our own scripts for the force constants", "known_error": "In our tests near 300 K, some in PBEsol, crystals that were too anharmonic for this method or had imaginary modes came out at 0.3 to 4 times the measured value."}, "notes": ["An element's sites are numbered in the order in which the structure lists them.", "Wavevectors q are in the reciprocal axes of the conventional cell.", "The remaining notes are on the crystal's structure and ground state.", "The gap in r²SCAN is typically 20 to 30% too narrow, by our tests."], "caution": "Some of these results are doubtful; see the notes after them.", "values": {"conductivity_W_per_m_K": null}, "structure": {"cell": {"a": 8.327, "c": 12.77}, "sites": [["Cs", "4a", 0, 0, 0.25], ["Cs", "8h", 0.1792, 0.6792, 0], ["Mg", "4b", 0, 0.5, 0.25], ["H", "4c", 0, 0, 0], ["H", "16l", 0.1256, 0.6256, 0.3373]], "relaxed_in": "r²SCAN", "starting_structure": "a measured one, of the deuterated compound, from the Crystallography Open Database"}, "ground_state": {"method": "r²SCAN", "program": "dft", "energy_above_hull_meV_per_atom": 0, "magnetic_order": "none"}, "notes_on_the_results": {"notes": ["The conductivity isn't settled, since in displacements as large as thermal motion's at 600 K the cubic forces are 38.1% of the harmonic ones, and we trust force constants of the lattice at rest only up to 30%. The fitted force constants give no imaginary phonon.", "Its phonons' widths are on average 36.5% of their frequencies, counting none as over 100%, where we trust this perturbation theory only up to 8%. Without four-phonon scattering, whose calculated rates are unsure once they are so high, the mean width would be 20.2%. The solution itself came to 0.55 W/(m K), as a mean over directions. That and the figures below may be far off, and count as no values. In our tests, crystals that were too anharmonic mostly came out at 0.4 to 0.9 times their measured conductivities, but CuI at 4 times. The force constants were fitted to the forces in 66 randomly displaced supercells, with Born charges found by perturbation theory with r²SCAN.", "By direction, the solution came to 0.54 W/(m K) in the plane of a and b, and 0.57 along c.", "The heat capacity is 1.47 MJ/(m³ K). In displacements as large as classical thermal motion's, the cubic forces are 38% of the harmonic ones. The strongest bonds set that figure, which says little of a loosely held atom. Over all the modes, most of which carry little heat, the phonons' widths are on average 36.5% of their frequencies, and would be 20.2% without four-phonon scattering. Four-phonon collisions make 36% of the scattering of those that carry the heat.", "Half of the heat is carried by phonons below 27 cm⁻¹, and nine tenths below 264, in a spectrum that reaches 1340 and whose widest gap runs from 741 to 1204. Half is carried by free paths of over 2.7 nm, in modes that hold 1.4% of the heat capacity. Half is carried by phonons that are faster than 1.4 km/s, and half by those that live longer than 2.3 ps. These medians follow whichever modes still carry the heat, so more scattering can raise them.", "By frequency, in steps of 100 cm⁻¹ from zero, the shares of the heat are 87, 3, 1, 1, 2, 1 and 4%, with 2% above 700. By branch, counted from the lowest at each wavevector, the first 6 carry 22, 20, 17, 1, 3 and 0%, and the other 48 together 36%.", "These are the 8 modes with the largest shares of the heat on this mesh of 490 wavevectors, each with its number of equivalent wavevectors, its frequency, speed and lifetime, and their joint share: branch 3 at q = (1/7, 0, 1/5), ×8, 21 cm⁻¹, 2.6 km/s, 3.1 ps, 3.2%; branch 1 at q = (1/7, 0, 0), ×4, 10 cm⁻¹, 1.6 km/s, 12 ps, 3.2%; branch 3 at q = (1/7, 0, 0), ×4, 14 cm⁻¹, 2.5 km/s, 5.5 ps, 3.1%; branch 2 at q = (1/7, 0, 1/5), ×8, 13 cm⁻¹, 1.6 km/s, 6.9 ps, 2.8%; branch 2 at q = (1/7, 0, 0), ×4, 10 cm⁻¹, 1.7 km/s, 10 ps, 2.8%; branch 3 at q = (1/7, 1/7, 0), ×4, 21 cm⁻¹, 2.5 km/s, 5.5 ps, 2.7%; branch 3 at q = (0, 0, 1/5), ×2, 14 cm⁻¹, 2.7 km/s, 8.1 ps, 2.4%; branch 3 at q = (1/7, 1/7, 1/5), ×8, 26 cm⁻¹, 2.5 km/s, 2.2 ps, 1.9%. The modes nearest Γ also stand for the longer waves that the mesh misses, so their shares, and those of the lowest frequencies, depend on the mesh. The four-phonon rates are sampled at random, so the lifetime and share of a mode that is scattered mostly that way can be far off.", "It would be 26% higher without four-phonon scattering, the same with one isotope of each element, and the same by relaxation times. Tunnelling between modes gives 72% of it, or 0.39 W/(m K), which is left out of the shares of the heat above. Our own correction for the longest sound waves, which phono3py's mesh samples poorly, gives 3% of the conductivity. In grains of 100 nm, whose walls scatter every phonon, it is 0.54 W/(m K), or 98% as much. That includes 0.39 W/(m K) of tunnelling, which was calculated again with the walls' scattering added to the modes' widths. Of the heat in those grains, tunnelling aside, half is carried below 29 cm⁻¹ and nine tenths below 286, and the lowest three branches carry 57%. With tunnelling, the conductivity within such a grain is 0.53 W/(m K) along a, 0.53 along b and 0.56 along c. Tunnelling isn't calculated again for the mean values without four-phonon scattering and with one isotope of each element, but is held at 0.39 W/(m K).", "By the fitted force constants, the lowest optical mode at Γ is 29 cm⁻¹, with 97% of its kinetic energy on Cs (69% on Cs2 and 27% on Cs1); and the lowest mode of the waves that double the cell, at q = (1/2, 0, 1/2), is 29 cm⁻¹, with 96% of its kinetic energy on Cs (56% on Cs2 and 41% on Cs1). Under 40 cm⁻¹ the fit can be off by tens of cm⁻¹, and can hide a weak instability. A mode can be low because its atoms are heavy, so these shares needn't show which atom is held most loosely.", "At 600 K its phonons are strongly damped. Heat then also shifts their frequencies, which is left out, and can change the value by a third or more. Hydrogen's zero-point motion is large, and its effect on the force constants is left out. In our test, r²SCAN gave LiH 1.5 times its measured conductivity, and NaH 3 times a pressed pellet's.", "A separate calculation of its harmonic spectrum, by frozen waves, found no imaginary mode at its own wavevectors."]}, "run_times": {"this_property": ["Drawing of randomly displaced supercells: 2 s on 4 vCPUs (Intel Xeon).", "r²SCAN single point, 70 runs: from 5 s (54 atoms, 4 k-points) to 38 s (90 atoms, 12 k-points) on 16 vCPUs, summing to 15 min.", "r²SCAN DFPT permittivity and Born charges with their ground state (18 atoms, 75 k-points, further k-points of its own for the field's response): 14 s on 16 vCPUs (Intel Xeon).", "phono3py and FourPhonon, phonon Boltzmann transport with three-phonon scattering and randomly sampled four-phonon processes, after a fit of force constants to given forces (18 atoms, 490 three-phonon q-points): 4.0 min on 16 vCPUs (AMD EPYC).", "Together these used 5.0 vCPU-hours."]}}